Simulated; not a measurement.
{"material": "Ga(010) on IrO₂(110) (rutile structure)", "family": "metal films on ceramics with which they would react", "design": {"metal": "Ga(010)", "substrate": "IrO2(110)"}, "interface": "Ga(010) on IrO₂(110) (rutile structure)", "metal_structure": "α-gallium", "model": "A clean film on a clean face, at 0 K. It is strained to a common cell with at least six of its atoms to a layer, and never to a smaller one or a multiple of that, even where the two lattices match, so it usually meets the face at many different sites. The work of adhesion is the work to part them, or twice the metal's surface energy if that is less. The contact angle follows from it by the Young–Dupré equation.", "method": "r²SCAN+rVV10 with PAW at 450 eV, in the DFT code. The learned potential PET-MAD searched for the face's reconstruction and the film's placing, and DFT relaxed the lowest that it found, with the ceramic's lower half held and the film's outer layers rigid. There is no dipole correction. Each material's crystal and surface energy, and an insulator's band edges, were calculated once beforehand, and aren't among this design's timed runs.", "check_against_measurements": {"summary": "This method failed its check. On 45 pairs that would react, changes in the work of adhesion were 1.3 J/m² from those of liquid drops, mostly read at second hand, where 0.45 was allowed and predicting none gives 0.94. Under half of the large changes had the right sign. The drops' works were divided by 0.78, for temperature. A real drop lies on the products of its reaction, while this film lies on the unreacted crystal. The angle was not scored, and the height and any barrier are unchecked.", "properties": {}}, "known_limit": "There is no Hubbard U, and no spin unless the metal is a magnet, so the oxide's metal ions at the cut face may be poorly described.", "caution": "Some of these results are doubtful; see the notes after them.", "work_of_adhesion_J_per_m2": 2.64, "work_to_part_J_per_m2": 2.74, "work_to_part_before_sides_relax_J_per_m2": 3.6, "work_to_part_by_PET_MAD_J_per_m2": 2.34, "given_back_as_sides_relax_J_per_m2": {"film": 0.44, "ceramic": 0.42}, "contact_angle_degrees": 0, "metal_surface_energy_J_per_m2": 1.32, "ceramic_surface_energy_mean_of_both_faces_J_per_m2": 2.08, "first_layer_above_highest_ceramic_atom_angstrom": 1.28, "first_layer_to_nearest_ceramic_atom": {"Ga–O": {"least_angstrom": 1.86, "mean_angstrom": 2.33, "film_atoms": 12, "film_atoms_near_the_least": 8, "near_means_within_angstrom": 0.35}, "Ga–Ir": {"least_angstrom": 2.43, "mean_angstrom": 2.79, "film_atoms": 12, "film_atoms_near_the_least": 8, "near_means_within_angstrom": 0.35}}, "in_the_top_angstrom_of_a_cell_of_the_bare_face": "1 O", "area_angstrom2": 119.9, "film_principal_strains": [0.0552, -0.0546], "angle_as_laid_between_film_shortest_in_plane_bond_and_face_shortest_repeat_degrees": 53.4, "k_mesh": [3, 2, 1], "crystals": ["IrO₂ is indexed in P42/mnm, with a = 4.473 Å, c = 3.159 Å, as DFT relaxed it. It started from the Crystallography Open Database's entry 2101854, which PET-MAD relaxed first.", "Ga is indexed in Cmce, with a = 4.461 Å, b = 7.564 Å, c = 4.491 Å, as DFT relaxed it."], "structure_relaxed_by_PET_MAD": {"cell_angstrom": [[0.0, 9.477, 0.0], [-12.652, 0.0, 0.0], [0.0, 0.0, 30.343]], "elements": ["O", "O", "O", "O", "O", "O", "O", "O", "O", "O", "O", "O", "O", "O", "O", "O", "O", "O", "Ir", "Ir", "Ir", "Ir", "Ir", "Ir", "Ir", "Ir", "Ir", "Ir", "Ir", "Ir", "O", "O", "O", "O", "O", "O", "O", "O", "O", "O", "O", "O", "O", "O", "O", "O", "O", "O", "O", "O", "O", "O", "O", "O", "Ir", "Ir", "Ir", "Ir", "Ir", "Ir", "Ir", "Ir", "Ir", "Ir", "Ir", "Ir", "O", "O", "O", "O", "O", "O", "O", "O", "O", "O", "O", "O", "O", "O", "O", "O", "O", "O", "O", "O", "O", "O", "O", "O", "Ir", "Ir", "Ir", "Ir", "Ir", "Ir", "Ir", "Ir", "Ir", "Ir", "Ir", "Ir", "O", "O", "O", "O", "O", "O", "Ga", "Ga", "Ga", "Ga", "Ga", "Ga", "Ga", "Ga", "Ga", "Ga", "Ga", "Ga", "Ga", "Ga", "Ga", "Ga", "Ga", "Ga", "Ga", "Ga", "Ga", "Ga", "Ga", "Ga", "Ga", "Ga", "Ga", "Ga", "Ga", "Ga", "Ga", "Ga", "Ga", "Ga", "Ga", "Ga", "Ga", "Ga", "Ga", "Ga", "Ga", "Ga", "Ga", "Ga", "Ga", "Ga", "Ga", "Ga", "Ga", "Ga", "Ga", "Ga", "Ga", "Ga", "Ga", "Ga", "Ga", "Ga", "Ga", "Ga", "Ga", "Ga", "Ga", "Ga", "Ga", "Ga", "Ga", "Ga", "Ga", "Ga", "Ga", "Ga"], "positions_angstrom": [[-3.16, 0.001, 5.5], [-9.486, 0.001, 5.5], [-3.16, 3.16, 5.5], [-9.486, 3.16, 5.5], [-3.16, 6.319, 5.5], [-9.486, 6.319, 5.5], [-5.11, 1.58, 6.649], [-11.436, 1.58, 6.649], [-5.11, 4.739, 6.649], [-11.436, 4.739, 6.649], [-5.11, 7.898, 6.649], [-11.436, 7.898, 6.649], [-1.201, 1.58, 6.635], [-7.527, 1.58, 6.635], [-1.201, 4.739, 6.635], [-7.527, 4.739, 6.635], [-1.201, 7.898, 6.635], [-7.527, 7.898, 6.635], [-12.644, 0.001, 6.73], [-6.318, 0.001, 6.73], [-12.644, 3.16, 6.73], [-6.318, 3.16, 6.73], [-12.644, 6.319, 6.73], [-6.318, 6.319, 6.73], [-3.156, 1.58, 6.664], [-9.482, 1.58, 6.664], [-3.156, 4.739, 6.664], [-9.482, 4.739, 6.664], [-3.156, 7.898, 6.664], [-9.482, 7.898, 6.664], [-3.156, 0.0, 7.898], [-9.482, 0.0, 7.898], [-3.156, 3.159, 7.898], [-9.482, 3.159, 7.898], [-3.156, 6.318, 7.898], [-9.482, 6.318, 7.898], [-0.038, 9.477, 8.64], [-6.364, 9.477, 8.64], [-0.038, 3.159, 8.64], [-6.364, 3.159, 8.64], [-0.038, 6.318, 8.64], [-6.364, 6.318, 8.64], [-1.953, 1.58, 9.856], [-8.279, 1.58, 9.856], [-1.953, 4.739, 9.856], [-8.279, 4.739, 9.856], [-1.953, 7.898, 9.856], [-8.279, 7.898, 9.856], [-4.373, 1.58, 9.856], [-10.699, 1.58, 9.856], [-4.373, 4.739, 9.856], [-10.699, 4.739, 9.856], [-4.373, 7.898, 9.856], [-10.699, 7.898, 9.856], [-3.163, 0.0, 9.856], [-9.489, 0.0, 9.856], [-3.163, 3.159, 9.856], [-9.489, 3.159, 9.856], [-3.163, 6.318, 9.856], [-9.489, 6.318, 9.856], [0.0, 1.58, 9.856], [-6.326, 1.58, 9.856], [0.0, 4.739, 9.856], [-6.326, 4.739, 9.856], [0.0, 7.898, 9.856], [-6.326, 7.898, 9.856], [-12.66, -0.001, 11.07], [-6.32, 0.002, 11.07], [-12.65, 3.157, 11.084], [-6.309, 3.16, 11.08], [-12.646, 6.319, 11.072], [-6.318, 6.314, 11.075], [-3.16, 9.474, 11.828], [-9.483, 9.482, 11.812], [-3.152, 3.15, 11.833], [-9.505, 3.165, 11.827], [-3.176, 6.314, 11.83], [-9.477, 6.315, 11.828], [-5.112, 1.589, 13.142], [-11.434, 1.556, 13.123], [-5.124, 4.703, 13.158], [-11.454, 4.752, 13.127], [-5.105, 7.914, 13.113], [-11.43, 7.883, 13.105], [-1.208, 1.543, 13.16], [-7.537, 1.579, 13.111], [-1.219, 4.752, 13.134], [-7.554, 4.711, 13.149], [-1.199, 7.889, 13.136], [-7.529, 7.922, 13.094], [0.014, 9.454, 13.135], [-6.317, 9.494, 13.129], [-0.004, 3.153, 13.212], [-6.339, 3.142, 13.16], [-0.003, 6.319, 13.144], [-6.332, 6.313, 13.164], [-3.161, 1.575, 13.082], [-9.482, 1.587, 13.052], [-3.169, 4.719, 13.064], [-9.51, 4.731, 13.068], [-3.144, 7.899, 13.059], [-9.477, 7.909, 13.037], [-3.153, -0.014, 14.355], [-9.442, 0.021, 14.303], [-3.073, 3.156, 14.392], [-9.592, 3.152, 14.383], [-3.271, 6.303, 14.426], [-9.401, 6.338, 14.423], [0.228, 9.254, 15.529], [0.0, 15.794, 15.581], [-3.25, 9.384, 16.225], [-5.067, 15.946, 15.275], [-9.728, 9.47, 16.153], [-7.64, 15.759, 15.297], [-1.416, 12.633, 15.321], [-2.527, 15.715, 16.291], [-6.471, 12.481, 15.588], [-6.233, 19.023, 15.551], [-11.268, 12.58, 15.325], [-10.235, 16.426, 16.201], [-1.116, 8.115, 17.323], [-1.056, 13.828, 17.631], [-5.111, 7.959, 17.277], [-4.469, 11.566, 17.059], [-7.916, 7.933, 17.326], [-8.825, 13.134, 17.188], [-1.464, 10.922, 17.292], [-3.978, 14.086, 17.641], [-7.734, 10.74, 17.289], [-6.555, 14.506, 17.289], [-11.448, 10.954, 17.252], [-11.104, 14.358, 17.336], [-2.54, 10.654, 19.636], [-2.54, 15.393, 19.636], [-6.758, 10.654, 19.636], [-6.758, 15.393, 19.636], [-10.975, 10.654, 19.636], [-10.975, 15.393, 19.636], [-0.432, 12.218, 19.636], [-0.432, 16.956, 19.636], [-4.649, 12.218, 19.636], [-4.649, 16.956, 19.636], [-8.867, 12.218, 19.636], [-8.867, 16.956, 19.636], [-2.54, 8.285, 21.061], [-2.54, 13.023, 21.061], [-6.758, 8.285, 21.061], [-6.758, 13.023, 21.061], [-10.975, 8.285, 21.061], [-10.975, 13.023, 21.061], [-0.432, 9.848, 21.061], [-0.432, 14.587, 21.061], [-4.649, 9.848, 21.061], [-4.649, 14.587, 21.061], [-8.867, 9.848, 21.061], [-8.867, 14.587, 21.061], [-0.432, 10.654, 23.418], [-0.432, 15.393, 23.418], [-4.649, 10.654, 23.418], [-4.649, 15.393, 23.418], [-8.867, 10.654, 23.418], [-8.867, 15.393, 23.418], [-2.54, 12.218, 23.418], [-2.54, 16.956, 23.418], [-6.758, 12.218, 23.418], [-6.758, 16.956, 23.418], [-10.975, 12.218, 23.418], [-10.975, 16.956, 23.418], [-0.432, 8.285, 24.843], [-0.432, 13.023, 24.843], [-4.649, 8.285, 24.843], [-4.649, 13.023, 24.843], [-8.867, 8.285, 24.843], [-8.867, 13.023, 24.843], [-2.54, 9.848, 24.843], [-2.54, 14.587, 24.843], [-6.758, 9.848, 24.843], [-6.758, 14.587, 24.843], [-10.975, 9.848, 24.843], [-10.975, 14.587, 24.843]]}, "structure_relaxed_by_DFT": {"cell_angstrom": [[0.0, 9.477, 0.0], [-12.652, 0.0, 0.0], [0.0, 0.0, 30.343]], "elements": ["O", "O", "O", "O", "O", "O", "O", "O", "O", "O", "O", "O", "O", "O", "O", "O", "O", "O", "Ir", "Ir", "Ir", "Ir", "Ir", "Ir", "Ir", "Ir", "Ir", "Ir", "Ir", "Ir", "O", "O", "O", "O", "O", "O", "O", "O", "O", "O", "O", "O", "O", "O", "O", "O", "O", "O", "O", "O", "O", "O", "O", "O", "Ir", "Ir", "Ir", "Ir", "Ir", "Ir", "Ir", "Ir", "Ir", "Ir", "Ir", "Ir", "O", "O", "O", "O", "O", "O", "O", "O", "O", "O", "O", "O", "O", "O", "O", "O", "O", "O", "O", "O", "O", "O", "O", "O", "Ir", "Ir", "Ir", "Ir", "Ir", "Ir", "Ir", "Ir", "Ir", "Ir", "Ir", "Ir", "O", "O", "O", "O", "O", "O", "Ga", "Ga", "Ga", "Ga", "Ga", "Ga", "Ga", "Ga", "Ga", "Ga", "Ga", "Ga", "Ga", "Ga", "Ga", "Ga", "Ga", "Ga", "Ga", "Ga", "Ga", "Ga", "Ga", "Ga", "Ga", "Ga", "Ga", "Ga", "Ga", "Ga", "Ga", "Ga", "Ga", "Ga", "Ga", "Ga", "Ga", "Ga", "Ga", "Ga", "Ga", "Ga", "Ga", "Ga", "Ga", "Ga", "Ga", "Ga", "Ga", "Ga", "Ga", "Ga", "Ga", "Ga", "Ga", "Ga", "Ga", "Ga", "Ga", "Ga", "Ga", "Ga", "Ga", "Ga", "Ga", "Ga", "Ga", "Ga", "Ga", "Ga", "Ga", "Ga"], "positions_angstrom": [[-3.16, 0.001, 5.5], [-9.486, 0.001, 5.5], [-3.16, 3.16, 5.5], [-9.486, 3.16, 5.5], [-3.16, 6.319, 5.5], [-9.486, 6.319, 5.5], [-5.11, 1.58, 6.649], [-11.436, 1.58, 6.649], [-5.11, 4.739, 6.649], [-11.436, 4.739, 6.649], [-5.11, 7.898, 6.649], [-11.436, 7.898, 6.649], [-1.201, 1.58, 6.635], [-7.527, 1.58, 6.635], [-1.201, 4.739, 6.635], [-7.527, 4.739, 6.635], [-1.201, 7.898, 6.635], [-7.527, 7.898, 6.635], [-12.644, 0.001, 6.73], [-6.318, 0.001, 6.73], [-12.644, 3.16, 6.73], [-6.318, 3.16, 6.73], [-12.644, 6.319, 6.73], [-6.318, 6.319, 6.73], [-3.156, 1.58, 6.664], [-9.482, 1.58, 6.664], [-3.156, 4.739, 6.664], [-9.482, 4.739, 6.664], [-3.156, 7.898, 6.664], [-9.482, 7.898, 6.664], [-3.156, 0.0, 7.898], [-9.482, 0.0, 7.898], [-3.156, 3.159, 7.898], [-9.482, 3.159, 7.898], [-3.156, 6.318, 7.898], [-9.482, 6.318, 7.898], [-0.038, 9.477, 8.64], [-6.364, 9.477, 8.64], [-0.038, 3.159, 8.64], [-6.364, 3.159, 8.64], [-0.038, 6.318, 8.64], [-6.364, 6.318, 8.64], [-1.953, 1.58, 9.856], [-8.279, 1.58, 9.856], [-1.953, 4.739, 9.856], [-8.279, 4.739, 9.856], [-1.953, 7.898, 9.856], [-8.279, 7.898, 9.856], [-4.373, 1.58, 9.856], [-10.699, 1.58, 9.856], [-4.373, 4.739, 9.856], [-10.699, 4.739, 9.856], [-4.373, 7.898, 9.856], [-10.699, 7.898, 9.856], [-3.163, 0.0, 9.856], [-9.489, 0.0, 9.856], [-3.163, 3.159, 9.856], [-9.489, 3.159, 9.856], [-3.163, 6.318, 9.856], [-9.489, 6.318, 9.856], [0.0, 1.58, 9.856], [-6.326, 1.58, 9.856], [0.0, 4.739, 9.856], [-6.326, 4.739, 9.856], [0.0, 7.898, 9.856], [-6.326, 7.898, 9.856], [-12.66, 0.003, 11.058], [-6.318, 0.004, 11.052], [-12.65, 3.155, 11.086], [-6.303, 3.159, 11.06], [-12.644, 6.319, 11.056], [-6.317, 6.314, 11.072], [-3.157, 9.476, 11.814], [-9.495, 9.484, 11.801], [-3.151, 3.155, 11.815], [-9.516, 3.169, 11.815], [-3.178, 6.321, 11.817], [-9.485, 6.321, 11.815], [-5.108, 1.592, 13.108], [-11.43, 1.563, 13.085], [-5.118, 4.706, 13.11], [-11.447, 4.758, 13.081], [-5.101, 7.92, 13.025], [-11.426, 7.889, 13.074], [-1.23, 1.554, 13.108], [-7.555, 1.584, 13.073], [-1.233, 4.756, 13.073], [-7.566, 4.719, 13.08], [-1.219, 7.894, 13.108], [-7.545, 7.925, 13.01], [0.003, 9.458, 13.144], [-6.324, 9.494, 13.113], [-0.01, 3.16, 13.183], [-6.345, 3.148, 13.156], [-0.008, 6.324, 13.142], [-6.333, 6.323, 13.131], [-3.174, 1.581, 13.035], [-9.486, 1.591, 13.021], [-3.175, 4.724, 13.021], [-9.51, 4.735, 13.027], [-3.155, 7.905, 13.025], [-9.486, 7.913, 13.004], [-3.171, 0.004, 14.291], [-9.438, 0.02, 14.256], [-3.114, 3.161, 14.327], [-9.569, 3.164, 14.329], [-3.28, 6.304, 14.352], [-9.408, 6.34, 14.366], [0.211, 9.265, 15.555], [-0.017, 15.775, 15.577], [-3.26, 9.59, 16.15], [-5.073, 15.875, 15.248], [-9.698, 9.484, 16.108], [-7.652, 15.788, 15.237], [-1.463, 12.582, 15.261], [-2.496, 15.659, 16.177], [-6.579, 12.523, 15.568], [-6.298, 18.851, 15.542], [-11.245, 12.602, 15.27], [-10.28, 16.457, 16.117], [-1.209, 8.105, 17.328], [-1.016, 13.86, 17.608], [-4.882, 7.919, 17.224], [-4.754, 11.545, 17.1], [-7.885, 7.875, 17.291], [-8.783, 13.175, 17.212], [-1.389, 10.948, 17.274], [-3.961, 14.102, 17.602], [-7.69, 10.743, 17.262], [-6.544, 14.553, 17.253], [-11.379, 10.996, 17.219], [-11.09, 14.364, 17.302], [-2.531, 10.637, 19.621], [-2.531, 15.376, 19.621], [-6.749, 10.637, 19.621], [-6.749, 15.376, 19.621], [-10.966, 10.637, 19.621], [-10.966, 15.376, 19.621], [-0.423, 12.201, 19.621], [-0.423, 16.94, 19.621], [-4.64, 12.201, 19.621], [-4.64, 16.94, 19.621], [-8.857, 12.201, 19.621], [-8.857, 16.94, 19.621], [-2.531, 8.268, 21.045], [-2.531, 13.007, 21.045], [-6.749, 8.268, 21.045], [-6.749, 13.007, 21.045], [-10.966, 8.268, 21.045], [-10.966, 13.007, 21.045], [-0.423, 9.832, 21.045], [-0.423, 14.57, 21.045], [-4.64, 9.832, 21.045], [-4.64, 14.57, 21.045], [-8.857, 9.832, 21.045], [-8.857, 14.57, 21.045], [-0.423, 10.637, 23.402], [-0.423, 15.376, 23.402], [-4.64, 10.637, 23.402], [-4.64, 15.376, 23.402], [-8.857, 10.637, 23.402], [-8.857, 15.376, 23.402], [-2.531, 12.201, 23.402], [-2.531, 16.94, 23.402], [-6.749, 12.201, 23.402], [-6.749, 16.94, 23.402], [-10.966, 12.201, 23.402], [-10.966, 16.94, 23.402], [-0.423, 8.268, 24.827], [-0.423, 13.007, 24.827], [-4.64, 8.268, 24.827], [-4.64, 13.007, 24.827], [-8.857, 8.268, 24.827], [-8.857, 13.007, 24.827], [-2.531, 9.832, 24.827], [-2.531, 14.57, 24.827], [-6.749, 9.832, 24.827], [-6.749, 14.57, 24.827], [-10.966, 9.832, 24.827], [-10.966, 14.57, 24.827]]}, "work_of_adhesion_is_capped": "The calculated work to part is larger than the metal's own work of cohesion, so the work of adhesion is the latter. The work to part is the interface's, and a margin of under about 0.1 J/m² doesn't settle which would break first.", "notes_on_the_results": {"warnings": ["The first layer's atoms have moved sideways against one another by 1.1 Å in rms, so that layer has turned or rearranged under the rest of the film, and the results are for that structure. In PET-MAD this placing takes 2.34 J/m² to part, against a median of 2.24 for all 16.", "Ga(010) is a costly face of α-Ga (1.32 J/m², against 0.75 for (100) by the same method), so it overstates how strongly gallium can hold.", "By PET-MAD's energies of known phases, these two would react, by 0.95 eV an atom. This is their contact before any new phase has grown."]}, "run_times": ["search of a film's placings with PET-MAD (180 atoms): 400 s on 16 vCPUs (AMD EPYC).", "r²SCAN+rVV10 relaxation of a slab, 6 runs (72 to 180 atoms): 30 to 936 s each on 16 vCPUs (AMD EPYC, Intel Xeon)."]}